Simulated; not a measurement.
{"formula": "ErAgPb", "space_group": "P-62m", "property": "shifts of the vibrations at Γ with pressure", "method": {"name": "harmonic modes at Γ, from force constants by perturbation theory in r²SCAN, in cells with 2% less and more volume, with the shape and atoms relaxed", "program": "Our DFT code, with our own scripts for the modes and their slopes", "known_error": "In our only test on a metal, Sb, the slope was nearly twice the measured one, while in 14 insulators without moments, half of 62 measured slopes, all under 10 cm⁻¹ per GPa, were met within 0.4."}, "notes": ["A Grüneisen parameter is −d ln ν/d ln V, and a slope is that times the frequency over the bulk modulus, both at zero pressure and 0 K.", "Under 50 cm⁻¹ neither a Grüneisen parameter nor a slope counts as a value, since a small error in the forces can change them much.", "In our tests, two codes' Grüneisen parameters differed by up to 0.15 for lines above 170 cm⁻¹, and mostly by up to 0.4 for those from 90 to 150, and none under 90 was compared. For a line near 90 cm⁻¹ that pressure softens fast, they were −5.9 and −4.4.", "In our tests on 20 non-magnetic metals in r²SCAN, 1.5 times the k-points along each axis changed the highest line's Grüneisen parameter by 3% or less in 18, and by 10 and 14% in the other two.", "The k-points can move a metal's low modes far: in our tests a denser mesh raised one by half in one metal, and made a large imaginary one real in another.", "The vibrations are calculated without spin–orbit coupling, which can shift them with such heavy atoms.", "Our tests of these vibrations against measurement had no crystal with a partly filled 4f shell in the core.", "The remaining notes are on the crystal's structure and ground state.", "A real form can lie above another if it is made at high pressure or temperature. DFT can also misrank two forms, as r²SCAN puts rutile above anatase, and hcp Co above bcc.", "Er is calculated as trivalent, with its 4f electrons held in the core, so their moment and levels are left out. Its PAW file is pslibrary's, regenerated with an added f projector that was set by agreement with VASP.", "The ground state's values with spin–orbit coupling are our DFT code's without it, plus the changes that VASP finds in r²SCAN, since our DFT code can't add it with our PAW files that hold 4f electrons in the core."], "caution": "Some of these results are doubtful; see the notes after them.", "values": {"highest_mode_slope_cm-1_per_GPa": 3.8, "highest_mode_gruneisen_parameter": 2.1, "least_gruneisen_parameter_of_modes_from_50_cm-1": 1.6, "modes": [{"frequency_cm-1": 23, "symmetry": "A2″", "allowed_in": "infrared", "gruneisen_parameter": null, "slope_cm-1_per_GPa": null, "kinetic_energy_and_motion": "Pb 44%, Ag 42%"}, {"frequency_cm-1": 50, "symmetry": "E′", "allowed_in": "Raman and infrared", "gruneisen_parameter": null, "slope_cm-1_per_GPa": null, "kinetic_energy_and_motion": "Ag 51%, Pb 46%"}, {"frequency_cm-1": 64, "symmetry": "A1′", "allowed_in": "Raman", "gruneisen_parameter": 2.5, "slope_cm-1_per_GPa": 2.2, "kinetic_energy_and_motion": "Er 98%"}, {"frequency_cm-1": 72, "symmetry": "E′", "allowed_in": "Raman and infrared", "gruneisen_parameter": 1.6, "slope_cm-1_per_GPa": 1.5, "kinetic_energy_and_motion": "Er 49%, Pb 46%"}, {"frequency_cm-1": 73, "symmetry": "E″", "allowed_in": "Raman", "gruneisen_parameter": 3.0, "slope_cm-1_per_GPa": 3.0, "kinetic_energy_and_motion": "Ag 89%"}, {"frequency_cm-1": 87, "symmetry": "E″", "allowed_in": "Raman", "gruneisen_parameter": 2.5, "slope_cm-1_per_GPa": 2.8, "kinetic_energy_and_motion": "Er 89%"}, {"frequency_cm-1": 88, "symmetry": "E′", "allowed_in": "Raman and infrared", "gruneisen_parameter": 2.4, "slope_cm-1_per_GPa": 2.8, "kinetic_energy_and_motion": "Er 59%, Ag 25%, Pb 16%"}, {"frequency_cm-1": 91, "symmetry": "A2′", "allowed_in": "neither Raman nor infrared", "gruneisen_parameter": 2.1, "slope_cm-1_per_GPa": 2.5, "kinetic_energy_and_motion": "Ag 98%"}, {"frequency_cm-1": 92, "symmetry": "A1″", "allowed_in": "neither Raman nor infrared", "gruneisen_parameter": 1.7, "slope_cm-1_per_GPa": 2.1, "kinetic_energy_and_motion": "Pb 100%"}, {"frequency_cm-1": 111, "symmetry": "E′", "allowed_in": "Raman and infrared", "gruneisen_parameter": 2.0, "slope_cm-1_per_GPa": 3.0, "kinetic_energy_and_motion": "Pb 46%, Er 38%, Ag 16%"}, {"frequency_cm-1": 119, "symmetry": "A1′", "allowed_in": "Raman", "gruneisen_parameter": 2.8, "slope_cm-1_per_GPa": 4.4, "kinetic_energy_and_motion": "Ag 98%"}, {"frequency_cm-1": 121, "symmetry": "A2′", "allowed_in": "neither Raman nor infrared", "gruneisen_parameter": 1.6, "slope_cm-1_per_GPa": 2.5, "kinetic_energy_and_motion": "Er 98%"}, {"frequency_cm-1": 124, "symmetry": "A2″", "allowed_in": "infrared", "gruneisen_parameter": 2.0, "slope_cm-1_per_GPa": 3.3, "kinetic_energy_and_motion": "Pb 55%, Er 39%"}, {"frequency_cm-1": 131, "symmetry": "A2″", "allowed_in": "infrared", "gruneisen_parameter": 2.5, "slope_cm-1_per_GPa": 4.3, "kinetic_energy_and_motion": "Pb 58%, Ag 29%"}, {"frequency_cm-1": 132, "symmetry": "E′", "allowed_in": "Raman and infrared", "gruneisen_parameter": 1.9, "slope_cm-1_per_GPa": 3.4, "kinetic_energy_and_motion": "Pb 55%, Ag 33%"}, {"frequency_cm-1": 138, "symmetry": "E′", "allowed_in": "Raman and infrared", "gruneisen_parameter": 2.1, "slope_cm-1_per_GPa": 3.8, "kinetic_energy_and_motion": "Ag 48%, Pb 47%"}], "bulk_modulus_GPa": 76, "percent_change_of_axes_for_1_percent_of_volume": {"a": 0.37, "c": 0.26}}, "structure": {"cell": {"a": 7.456, "c": 4.486}, "sites": [["Er", "3f", 0.4267, 0, 0], ["Ag", "3g", 0.7527, 0, 0.5], ["Pb", "1a", 0, 0, 0], ["Pb", "2d", "1/3", "2/3", 0.5]], "relaxed_in": "r²SCAN", "starting_structure": "a calculated one from the Materials Project"}, "ground_state": {"method": "r²SCAN", "program": "our DFT code", "energy_above_hull_meV_per_atom": 23, "magnetic_order_without_4f_moments": "none"}, "notes_on_the_results": {"notes": ["If it's really a metal, free electrons largely hide the infrared lines.", "A separate calculation of its harmonic spectrum, by frozen waves, found no imaginary mode at its own wavevectors.", "The remaining notes are on the crystal's structure and ground state.", "The crystal lies 23 meV per atom above another structure of this formula, one built by analogy with a form of HoAgPb, in space group P6_3mc."]}, "run_times": {"this_property": ["Our DFT code, r²SCAN relaxation in a fixed cell, 7 runs (9 atoms, 539 k-points): from 15 s to 43 s (both of those: 3 steps) on 16 vCPUs, summing to 2.9 min.", "Our DFT code, r²SCAN DFPT Γ-point phonons with their ground state, 3 runs (9 atoms, 539 k-points): 24 to 28 min each on 16 vCPUs (Intel Xeon), summing to 76 min.", "Together these used 21 vCPU-hours."]}}